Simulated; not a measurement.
{"formula": "MgCr2V2S8", "space_group": "Imm2", "property": "band gap", "method": {"name": "HSE06, without phonons or spin–orbit coupling", "program": "dft", "known_error": "In our tests on 44 magnetic insulators of 3d metals, HSE06 missed the measured gap, mostly an edge of absorption, by 0.7 eV on average, and was usually too wide."}, "notes": ["The least direct gap is taken within one spin.", "HSE06 can open a false gap in a magnetic chalcogenide, pnictide or intermetallic compound of V, Cr, Fe, Co or Ni that is really a metal, or make a real gap far too wide: in one of our tests three times the measured one.", "Coordinates of k are in the reciprocal axes of the conventional cell.", "The remaining notes are on the crystal's structure and ground state.", "r²SCAN can choose the wrong magnetic order, or give one to a crystal that really has none."], "caution": "The crystal's structure or ground state is in some doubt; see the notes after the results.", "values": {"band_gap_eV": 0.75, "gap_type": "indirect", "valence_top_at": "zone-boundary point k = (0.5, 0.5, 0.5)", "conduction_bottom_at": "Γ", "least_direct_gap_eV": 0.79, "least_direct_gap_at": "zone-boundary point k = (0.5, 0.5, 0.5)"}, "structure": {"cell": {"a": 6.93, "b": 7.131, "c": 9.887}, "sites": [["Mg", "2a", 0, 0, 0], ["Cr", "4d", 0, 0.2447, 0.3695], ["V", "4c", 0.217, 0, 0.6018], ["S", "4c", 0.2405, 0, 0.3719], ["S", "4c", 0.2734, 0, 0.853], ["S", "4d", 0, 0.2437, 0.6154], ["S", "4d", 0, 0.2818, 0.1286]], "relaxed_in": "r²SCAN", "starting_structure": "a calculated one from the Materials Project"}, "ground_state": {"method": "r²SCAN", "program": "dft", "energy_above_hull_meV_per_atom": 45, "band_gap_eV": 0.24, "magnetic_order": "ferromagnetic"}, "notes_on_the_results": {"notes": ["Both edges belong to the majority spin.", "The remaining notes are on the crystal's structure and ground state.", "Calculated moments can open a gap as narrow as this crystal's in one that is really a metal, as r²SCAN's do in TaSe₂, though a real gap may also be wider."]}, "run_times": {"this_property": ["HSE06 single point with band energies, 2 runs (13 atoms, 3×3×3 k-mesh, spin-polarised): 60 s (bands at 4 k-points) and 62 s (bands at 7 k-points) on 16 vCPUs (AMD EPYC).", "PBEsol+U single point, 6 runs (13 atoms, 16 k-points, spin-polarised): 11 to 33 s each on 4 vCPUs (AMD EPYC), summing to 1.8 min.", "PBEsol+U search for the lowest filling of the orbitals (13 atoms, 16 k-points, spin-polarised, light settings): 3.0 min on 4 vCPUs (AMD EPYC).", "PBEsol+U single point, 2 runs (13 atoms, 16 k-points, spin-polarised): 16 s to 2.1 min each on 4 vCPUs (AMD EPYC).", "HSE06 single point with band energies (13 atoms, 3×3×3 k-mesh, bands at 7 k-points, spin-polarised): 5.1 min on 16 vCPUs (AMD EPYC).", "Together these used 2.4 vCPU-hours."]}}